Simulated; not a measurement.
{"formula": "ScN", "space_group": "Fm-3m", "property": "relaxed structure and ground state", "method": {"name": "vdW-DF-cx", "program": "VASP 6.6.1", "in_general": "The crystal is relaxed with density functional theory in VASP, a plane-wave PAW code, using vdW-DF-cx, a nonlocal van der Waals functional, with spin. DFT starts from a learned potential's guess (PET-MAD or PET-OMat) where that lies near the starting structure, and from the starting structure too where the guess goes far. A few collinear magnetic orders are tried wherever a moment survives, and the relaxation keeps the starting symmetry unless such an order lowers it. All this is at 0 K, for perfectly ordered crystals, without zero-point energy, spin–orbit coupling or a Hubbard U. VASP gives the energies, forces and stresses, and our own optimiser moves the atoms and the cell, with the stress corrected for the finite cutoff."}, "structure": {"cell": {"a": 4.475}, "sites": [["Sc", "4a", 0, 0, 0], ["N", "4b", 0.5, 0.5, 0.5]], "relaxed_in": "vdW-DF-cx", "starting_structure": "a measured one from the Crystallography Open Database", "before_relaxation": {"space_group": "Fm-3m", "cell": {"a": 4.5}, "sites": [["Sc", "4a", 0, 0, 0], ["N", "4b", 0.5, 0.5, 0.5]]}}, "values": {"volume_Å3_per_atom": 11.2, "density_g_per_cm3": 4.37, "formation_energy_eV_per_atom": -2.152, "band_gap_eV": 0.0, "magnetic_order": "none"}, "measured": ["Measured at an unlisted temperature: a = 4.500 Å (Schuster and Bauer, Journal of the Less-Common Metals 109, 345, 1985; COD 1539297). The relaxed volume is 1.7% smaller."], "notes_on_the_results": {"notes": ["Relaxed ScN: space group Fm-3m, 2 atoms in the primitive cell, 11.20 Å³ per atom, 4.37 g/cm³", "Neighbours: Sc has 6 N at 2.24 Å and 12 Sc at 3.16 Å [ScN₆ octahedron]. N has 6 Sc at 2.24 Å.", "Formation energy: −2.152 eV per atom, from hcp Sc (space group P6_3/mmc) and N₂ molecules.", "Magnetism: no moments. No lower state came from starting with parallel spins.", "Band gap (vdW-DF-cx): none, as the valence and conduction bands overlap, by at least 0.09 eV. The density of states at the Fermi level, averaged over about 0.1 eV, is 0.02 per eV per atom."]}, "run_times": {"this_calculation": ["VASP, vdW-DF-cx single point, 3 runs (2 atoms, light settings): from 13 s (6×6×6 k-mesh, spin-polarised) to 38 s (12×12×12 k-mesh, spin-polarised) on 16 vCPUs (AMD EPYC), summing to 64 s.", "The learned potential PET-OMat, finite-difference Hessian to precondition DFT's relaxation, 2 runs (2 atoms): 8 s each on 4 vCPUs (Intel Xeon).", "VASP, vdW-DF-cx relaxation, 2 runs (2 atoms, 3 steps): 38 s (17×17×17 k-mesh) and 60 s (2,000 k-points) on 16 vCPUs.", "VASP, vdW-DF-cx single point with band energies (2 atoms, 2,000 k-points, bands at 693 k-points): 30 s on 16 vCPUs (Intel Xeon).", "Together these used 52 vCPU-minutes."]}}